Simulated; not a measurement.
{"formula": "ZnGe2P", "space_group": "Pmm2", "property": "relaxed structure and formation energy", "method": {"name": "r²SCAN", "program": "dft", "known_error": "On compounds other than oxides and halides in our tests, it missed measured formation enthalpies by 0.06 eV per atom and volumes by 1.6% on average. Its competing phases and elements may have used any of our builds. Put on one zero, their energies agreed within 0.13 meV per atom in nine of ten, but about one magnetic run in fifty ended in another state."}, "notes": ["A learned potential took the relaxation's first steps, and DFT finished it. No distortion of lower symmetry was looked for, except any that an order of spins or orbitals brings, so the crystal may be unstable against one.", "The hull is built from a list of measured and predicted phases of these elements, in the same method. Most of those were relaxed by a learned potential and then loosely by DFT, which in a few left the potential's cell as it was.", "The states at the Fermi level are averaged over about 0.1 eV.", "A label such as Ge1 counts that element's sites, in the structure's order.", "The formation energy is relative to hcp Zn, diamond Ge and black P (measured enthalpies usually start from red P or else from white P, which lies higher).", "Our list of phases has no other structure of this formula, so none was compared."], "values": {"formation_energy_eV_per_atom": -0.069, "energy_above_hull_meV_per_atom": 90, "cohesive_energy_eV_per_atom": 3.22, "band_gap_eV": 0.0, "states_at_fermi_level_per_eV_per_atom": 0.16, "unenhanced_sommerfeld_coefficient_mJ_per_K2_per_mol_of_atoms": 0.39, "density_g_per_cm3": 4.78, "volume_Å3_per_atom": 21.0, "magnetic_order": "none", "dimensions_of_bonding": 3, "is_polar": true, "nearest_neighbours_Å": {"Ge–P": 2.31, "Zn–P": 2.35, "Ge–Ge": 2.46}, "neighbours": {"Zn": "2 P at 2.35 Å and 2 Ge at 2.52 Å [ZnP₂Ge₂ tetrahedron, angles 88 to 117°]", "Ge1": "2 Ge at 2.46 Å and 2 Zn at 2.52 Å", "Ge2": "2 P at 2.31 Å and 2 Ge at 2.46 Å", "P": "2 Ge at 2.31 Å and 2 Zn at 2.35 Å [PGe₂Zn₂ tetrahedron, angles 99 to 117°]"}, "shortest_distances_of_other_pairs_Å": {"Zn–Zn": 3.51}, "lowest_mixture_of_other_formulas": [{"formula": "Ge", "share_of_atoms": 0.438}, {"formula": "Zn3P2", "space_group": "P4_2/nmc", "share_of_atoms": 0.312, "formation_energy_eV_per_atom": -0.277, "structure_is_from": "the Materials Project"}, {"formula": "ZnGeP2", "space_group": "I-42d", "share_of_atoms": 0.25, "formation_energy_eV_per_atom": -0.29, "structure_is_from": "the Materials Project"}], "energy_above_that_mixture_meV_per_atom": 90}, "structure": {"cell": {"a": 3.513, "b": 4.004, "c": 5.971}, "sites": [["Zn", "1a", 0, 0, 0], ["Ge", "1c", 0.5, 0, 0.3033], ["Ge", "1d", 0.5, 0.5, 0.543], ["P", "1b", 0, 0.5, 0.7947]], "relaxed_in": "r²SCAN", "before_relaxation": {"source": "a calculated one from the Alexandria database", "space_group": "Pmm2", "cell": {"a": 3.573, "b": 4.037, "c": 6.023}, "sites": [["Zn", "1a", 0, 0, 0], ["Ge", "1c", 0.5, 0, 0.2998], ["Ge", "1d", 0.5, 0.5, 0.5426], ["P", "1b", 0, 0.5, 0.7933]]}}, "notes_on_the_results": {"notes": ["No moments survive from a start with parallel spins."]}, "run_times": {"relaxation_and_ground_state": ["The learned potential PET-MAD, first guess at the structure, which DFT may not use (4 atoms): 14 s on 4 vCPUs (Intel Xeon).", "r²SCAN single point, 3 runs (4 atoms): from 8 s (120 k-points, spin-polarised) to 22 s (392 k-points, spin-polarised, light settings) on 4 vCPUs (Intel Xeon), summing to 43 s.", "r²SCAN relaxation (4 atoms, 448 k-points, 6 steps): 17 s on 4 vCPUs (Intel Xeon).", "r²SCAN relaxation (4 atoms, 2,464 k-points, 6 steps): 18 s on 16 vCPUs (AMD EPYC).", "r²SCAN single point with band energies (4 atoms, 540 k-points, bands at 428 k-points): 37 s on 4 vCPUs (Intel Xeon).", "Together these used 12 vCPU-minutes."]}}